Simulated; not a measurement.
{"formula": "Li2YUF8", "space_group": "I-4", "property": "orbital make-up of the electronic states", "method": {"name": "r²SCAN+U (U = 1 eV on uranium), with Löwdin's projections of the states", "program": "dft", "known_error": "We haven't tested it with a U on an f shell, and without a U another choice of orbitals often changes a share by 10 to 60% of itself, and typically moves a centre by 0.1 eV, or by 0.3 for an early metal's d and 0.7 for a metal's p."}, "notes": ["The DFT code projects the states on free atoms' orbitals, made orthogonal by Löwdin's method, and our own script averages over energy, so counts and shares are approximate.", "A shell's centre is the mean energy of the middle 80% of its filled states, over all its element's atoms, and its marks are the means around their 10% and 90% points. Its count includes its share of the bonds, so a formally empty shell has one too.", "What a shell has below the lowest energy that is counted, as in the 2s bands of N, O and F, is left out, so its count can be short.", "Energies are from the valence-band top, and states are counted down to −12 eV. A shell may have gaps between its marks, so its centre is a mean and needn't be a level. Weight in a distant band can pull a mark far out, and the centre too.", "The U lowers the filled states of the shell that it acts on and raises the empty ones, so these figures depend on its size.", "In reality the 5f states of U are much changed by spin–orbit coupling and by correlation, which are left out, so their figures are only a rough guide.", "The shares of the highest filled and the lowest empty state are means over any states that are degenerate with them. Those within 0.3 eV can differ, since a flatter band nearby can outweigh that state.", "The rest of the states lies in shells that aren't named, such as most elements' outer s, or in no orbital, as between the atoms. At the lowest empty state it is so large that the named shells are a poor description. Most metals' empty p shells aren't projected on, so their neighbours' counts and shares take in part of that weight.", "The d shells of Y and U are wide enough to take in part of the neighbours' states, so their weight in the filled states can be too high.", "The remaining notes are on the crystal's structure and ground state.", "The ground state's moments on uranium are the spins alone, without the orbital moments that spin–orbit coupling brings. The real moments on uranium, and their order, may be quite different, or they may vanish.", "In our tests on UO₂, CeO₂ and CeF₃, the gap in r²SCAN+U was about 1 to 3 eV too narrow (against the measured gaps in Chen and Kaltsoyannis, J. Phys. Chem. C 126, 11426, 2022; Lukens et al., Chemical Science, 2023; and Itoh et al., Journal of Luminescence, 2009).", "With spin–orbit coupling a gap in r²SCAN+U is usually too narrow, so it needn't be nearer the real one than the gap without.", "r²SCAN+U can choose the wrong magnetic order, or give one to a crystal that really has none."], "caution": "The crystal's structure or ground state is in some doubt; see the notes after the results.", "values": {"filled_shells": {"Y 4d": {"electrons_per_atom": 0.9, "centre_eV": -7.75, "lower_mark_eV": -8.3, "upper_mark_eV": -6.8}, "U 6d": {"electrons_per_atom": 0.9, "centre_eV": -7.71, "lower_mark_eV": -8.3, "upper_mark_eV": -6.5}, "U 5f": {"electrons_per_atom": 3.2, "centre_eV": -0.08, "lower_mark_eV": -3.3, "upper_mark_eV": 0.0}, "F 2p": {"electrons_per_atom": 5.6, "centre_eV": -6.96, "lower_mark_eV": -8.1, "upper_mark_eV": -6.0}}, "shares_within_0.3_eV_of_the_valence_band_top_percent": {"U 5f": 96, "F 2p": 3, "U 6d": 1}, "shares_within_0.3_eV_of_the_conduction_band_bottom_percent": {"U 5f": 93, "F 2p": 2, "U 6d": 2, "Y 4d": 1, "the rest": 2}, "shares_of_the_highest_filled_state_percent": {"U 5f": 95, "F 2p": 3, "U 6d": 1}, "shares_of_the_lowest_empty_state_percent": {"U 6d": 7, "U 5f": 5, "F 2p": 1, "the rest": 87}, "other_spins_edge_below_the_valence_band_top_eV": 5.85, "other_spins_edge_above_the_conduction_band_bottom_eV": 0.17, "top_and_bottom_have_opposite_spins": false}, "structure": {"cell": {"a": 5.241, "c": 11.182}, "sites": [["Li", "2a", 0, 0, 0], ["Li", "2c", 0, 0.5, 0.25], ["Y", "2b", 0, 0, 0.5], ["U", "2d", 0, 0.5, 0.75], ["F", "8g", 0.146, 0.2237, 0.336], ["F", "8g", 0.1697, 0.7238, 0.9248]], "relaxed_in": "r²SCAN+U (U = 1 eV on uranium)", "starting_structure": "a calculated one from the Alexandria database"}, "ground_state": {"method": "r²SCAN+U", "program": "dft", "energy_above_hull_meV_per_atom": 35, "magnetic_order": "ferromagnetic", "kind_of_order_is_decided_in_this_method": false}, "notes_on_the_results": {"notes": ["The remaining notes are on the crystal's structure and ground state.", "The magnetic order is undecided, since the lowest states are too close to rank with confidence.", "The gap depends on the order: in r²SCAN+U and on the same k-points, another state, with opposed spins and no net moment, has a gap that is 0.08 eV wider.", "The electrons with a U may settle in several states, and this is the lowest that a search found in this cell."]}, "run_times": {"this_property": ["r²SCAN+U single point with density of states (12 atoms, 6×6×6 k-mesh, 12×12×12 k-mesh for the density of states, spin-polarised): 69 s on 16 vCPUs (Intel Xeon)."]}}